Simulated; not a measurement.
{"formula": "Ti2Mn2RhIrAl2", "space_group": "P-4m2", "property": "plasma frequency and Fermi velocity", "method": {"name": "r²SCAN", "program": "The DFT code and BoltzTraP2 26.3.1", "known_error": "In our tests on 28 metals, its plasma frequencies missed the measured ones by 13% in the median and were mostly too high, most of all in the magnets Fe and FeSn, at 1.7 and 2.6 times the measured."}, "notes": ["BoltzTraP2 interpolated the bands from 1056 irreducible k-points. The sums over the Fermi surface are at 300 K, without spin–orbit coupling, averaged over magnetic domains. The plasma frequency is Drude's, unscreened. All electrons are taken to have one mean free path λ, which isn't calculated. Correlations that make electrons heavier are left out.", "These are the figures of the magnetic order that is given, and can change much with that order.", "The remaining notes are on the crystal's structure and ground state.", "r²SCAN can give a metal moments that are too large, or that the real one lacks, and can choose the wrong order."], "caution": "Some of these results are doubtful; see the notes after them.", "structure": {"cell": {"a": 4.23, "c": 6.183}, "sites": [["Ti", "2g", 0, 0.5, 0.2652], ["Mn", "1a", 0, 0, 0], ["Mn", "1c", 0.5, 0.5, 0.5], ["Rh", "1b", 0.5, 0.5, 0], ["Ir", "1d", 0, 0, 0.5], ["Al", "2g", 0, 0.5, 0.7404]], "relaxed_in": "r²SCAN", "starting_structure": "a calculated one from the Open Quantum Materials Database"}, "values": {"plasma_frequency_eV": 0.91, "rms_fermi_velocity_1e5_m_per_s": 1.43, "resistivity_times_mean_free_path_1e-16_ohm_m2": 102, "lowest_plasma_frequency_eV": 0.8, "highest_plasma_frequency_eV": 1.09, "resistivity_times_mean_free_path_along_best_axis_1e-16_ohm_m2": 75.3, "resistivity_times_mean_free_path_along_worst_axis_1e-16_ohm_m2": 125}, "ground_state": {"method": "r²SCAN", "program": "dft", "energy_above_hull_meV_per_atom": 25, "magnetic_order": "antiferromagnetic"}, "notes_on_the_results": {"notes": ["The plasma frequency is 0.80 eV in the ab plane and 1.09 along c, with a root mean square of 0.91. On their own k-mesh, these sums have 0.21 states per eV and atom at the Fermi level.", "The resistivity times λ is 125 × 10⁻¹⁶ Ω m² in the ab plane and 75.3 along c, with a harmonic mean of 102.", "In this method it has few carriers, whose number rests on a slight overlap of the bands, so these figures are only rough."]}, "run_times": {"this_property": ["r²SCAN single point with band energies, 9 runs (16 atoms, 384 k-points, spin-polarised): from 47 s (bands at 69 k-points) to 2.1 min (bands at 320 k-points) on 16 vCPUs (AMD EPYC), summing to 14 min.", "BoltzTraP2, band interpolation and Boltzmann transport, 4 runs (16 atoms): from 4 s (12 bands, 69 irreducible k-points) to 11 s (14 bands, 1,056 irreducible k-points) on 4 vCPUs (AMD EPYC), summing to 25 s.", "Together these used 3.7 vCPU-hours."]}}